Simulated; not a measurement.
{"step": "CNH2* → CNH* + H*", "face": "η₂-CuAl(001)", "about": "Part of a network of reactions for the thermal atomic layer deposition of CuAl on itself. The slab was cut from the crystal at rev-vdW-DF2's lattice (a = 12.064, b = 4.085, c = 6.914 Å), and is 11.3 Å thick, with its lowest 70% of atoms held and Al and Cu outermost. That cell is monoclinic, with β = 124.9°. In rev-vdW-DF2 it had the lowest surface energy of 43 endings of 6 low-index faces that aren't polar, each in its smallest cell, at chemical potentials midway between those of the film's equilibria with its two neighbouring solids. In rev-vdW-DF2's tests of this slab with Cl, CO and an adatom, a finer k-mesh than the energies' moved an energy of adsorption by up to 0.02 eV (1.6%), a wider cell (where the site was the same) by 0.01 eV (1.1%), and more held layers by 0.05 eV (3.6%), where the percentages are of those energies' mean size. The film is taken to be this form of the crystal, though it may grow in another, or be amorphous.", "method": "Plane-wave PAW DFT in our DFT code. rev-vdW-DF2 made the structures and vibrations, from starts that learned potentials proposed, and r²SCAN+rVV10, optB88-vdW and RPBE are single points on those structures. optB88-vdW is close kin to rev-vdW-DF2, so their agreement shows little, and RPBE has no dispersion, so it binds large fragments too weakly. A star marks what is adsorbed. Each fragment is alone in its cell on a clean face, where a film that grows is crowded and rough. Energies are electronic, with no zero-point energy unless they say so. The slab is Al60Cu55, with its lowest 80 atoms held, in a cell of 1.23 nm² by 27.5 Å, with a dipole correction. Its k-mesh is 2×2 shifted for structures and 3×3 shifted for energies, which are extrapolated from a Gaussian smearing of 0.2 eV. Each energy had a search for lower electronic states. rev-vdW-DF2's also tested for a magnet, and the other methods have spin only where it found one. Wavenumbers are with the slab held still, so by the reduced mass the stretch of a bond to one of its atoms is too low, by up to about half where that atom is much the lighter. Reactants and products are each at their lowest found, and apart, from runs that aren't among those timed here. Atoms count as bonded within 1.22 times the sum of their covalent radii plus 0.1 Å, and hollows of different stacking aren't told apart.", "search": "The learned potential PET-MAD began 18 scans and 40 guesses with the bonds half made, and refined the lowest, which it also tried at 24 other places. Another learned potential climbed from 32 copies of the lowest tops. DFT tried 4 of the lowest paths, and a lower one may exist. Moves between sites and conformers are taken to be faster than the step. One calculator jumped between all these structures, which is the likely cause of any warning on its trajectory's energy.", "known_errors": ["Against 15 barriers of small molecules on Ru, Rh, Ir and NiAl, derived from measurements (three are those of functionals that match molecular beams, one of them RPBE), the mean absolute error was 0.41 eV (46% of the mean size) in rev-vdW-DF2, 0.50 (55%) in r²SCAN+rVV10, 0.35 (39%) in optB88-vdW and 0.16 (18%) in RPBE. On average rev-vdW-DF2 put the 7 from the gas 0.56 eV (77%) too low, the 5 splittings on the surface 0.29 eV (31%) too low and the 3 recombinations 0.28 eV (22%) too high. In rev-vdW-DF2, 29 differences between them of over 0.2 eV (0.87 on average) were 58% off, and 86% had the right sign. So rev-vdW-DF2 missed our pass mark (0.2 eV and 25%, with differences under 50% off and 85% right in sign). RPBE met it. Trends between faces are barely tested. No measured case had a halogen, a precursor or a large ligand, or was on Mo or a silicide.", "A random 162 steps were searched again on PET-MAD alone, about three times as hard and from another seed. In rev-vdW-DF2 its top was over 0.1 eV lower (about 14% of a typical barrier) in 24, and that much higher in 11. Only 10 of the lower ones were converged saddles that lead to the products, and those were at most 0.5 eV lower.", "As a test of the program alone, VASP made r²SCAN+rVV10 single points on the same structures for 1099 steps of smaller fragments without spin. Its barriers differed from our DFT code's by a mean 0.004 eV (0.6% of their mean size), and by at most 0.03."], "outcome": "The top is a saddle that was converged on DFT's forces, with a negative curvature along its mode. DFT relaxations from its two sides gave the structures before and after it. Those could stop at 0.05 eV/Å, so either may be a shelf and no true minimum.", "top_above_the_reactants_eV": {"rev-vdW-DF2": 1.25, "r²SCAN+rVV10": 1.36, "optB88-vdW": 1.27, "RPBE": 1.33, "range": "0.11 eV, 8% of their mean size (0.11 eV without RPBE)"}, "reaction_energy_eV": {"rev-vdW-DF2": 0.03, "r²SCAN+rVV10": 0.12, "optB88-vdW": -0.03, "RPBE": 0.07, "range": "0.15 eV, of values near zero (0.15 eV without RPBE)", "signs": "too near zero to tell"}, "rates": {"about": "By transition-state theory, at kT/h over the highest in free energy of the top and the two sides, with no tunnelling, diffusion or count of equivalent paths. Where two fragments meet, a constant is per site, and is to be multiplied by both coverages. The adsorbate's atoms vibrate harmonically on a rigid slab, with imaginary modes and those under 50 cm⁻¹ raised to that, which understates the entropy of what is loosely bound.", "°C": [200, 300, 400], "forward": {"rev-vdW-DF2_zero_point_change_to_the_top_eV": -0.2, "rev-vdW-DF2_prefactor_over_the_top_at_300_°C_per_s": "1.1e+13", "log10_rate_constant_per_s": {"rev-vdW-DF2": [1.8, 3.8, 5.3], "r²SCAN+rVV10": [0.7, 2.9, 4.4], "optB88-vdW": [1.5, 3.6, 5.1], "RPBE": [1.0, 3.1, 4.7], "range": [1.1, 0.9, 0.9], "range_without_RPBE": [1.1, 0.9, 0.9]}}, "backward": {"rev-vdW-DF2_zero_point_change_to_the_top_eV": -0.03, "rev-vdW-DF2_prefactor_over_the_top_at_300_°C_per_s": "9.8e+12", "log10_rate_constant_per_s": {"rev-vdW-DF2": [0.4, 2.6, 4.2], "r²SCAN+rVV10": [0.2, 2.4, 4.0], "optB88-vdW": [-0.6, 1.8, 3.5], "RPBE": [-0.1, 2.2, 3.9], "range": [1.0, 0.8, 0.7], "range_without_RPBE": [1.0, 0.8, 0.7]}}}, "in_rev-vdW-DF2": {"apart": {"CNH2*": "C to 2 Al and 1 Cu; N to 1 Al", "CNH*": "C to 2 Al and 2 Cu; N to 2 Al", "H*": "H to 1 Al"}, "along_the_path": {"before": {"eV_against_the_top_on_the_structures_mesh": -0.47, "parting_N2–H4_Å": 1.03, "bonded": "C to 2 Al and 2 Cu; N to 1 Al"}, "top": {"eV_against_the_top_on_the_structures_mesh": 0.0, "parting_N2–H4_Å": 1.37, "bonded": "C to 2 Al and 2 Cu; N to 1 Al; H to 1 Al"}, "after": {"eV_against_the_top_on_the_structures_mesh": -0.96, "parting_N2–H4_Å": 2.92, "bonded": "C to 2 Al and 1 Cu; N to 1 Al; H to 1 Al"}}, "at_the_top": {"bonds_to_the_slab_Å": {"C1–Al(s)": [1.9, 2.24], "C1–Cu(s)": [2.17, 2.28], "N2–Al(s)": [1.94], "H4–Al(s)": [1.89]}, "own_bonds_Å": {"C1–N2": 1.38, "N2–H3": 1.03}, "bader_charge_e": -1.82, "bader_charges_e": {"C1": -0.72, "N2": -1.27, "H3": 0.38, "H4": -0.2}, "work_function_eV": {"clean": 4.09, "with_it": 3.94}, "d_band_centre_of_the_bonded_atoms_when_clean_eV": -3.82, "largest_move_of_a_slab_atom_Å": 0.33, "wavenumbers_cm-1": "1270i 190 266 390 411 513 682 923 1093 1217 1235 3324", "structure_Å": "C1 0.00 0.00 0.64; N2 1.08 0.01 1.50; H3 0.89 0.21 2.48; H4 1.72 -1.20 1.49; Cu(s) -0.30 1.37 -1.15; Cu(s) 0.59 -1.02 -1.18; Al(s) 1.89 1.05 0.08; Al(s) -1.71 -0.69 0.19; Al(s) 2.02 -2.65 0.31"}}, "run_times": ["a search for a fragment's poses with the learned potential PET-MAD (119 atoms): 273 s on 16 vCPUs (AMD EPYC).", "a search for a step's saddles with the learned potential PET-MAD (119 atoms): 810 s on 16 vCPUs (Intel Xeon).", "rev-vdW-DF2 search for a saddle and its ends in our DFT code, with the learned potential PET-MAD choosing the steps, 2 runs (119 atoms): 941 to 1,727 s each on 16 vCPUs (AMD EPYC, Intel Xeon).", "rev-vdW-DF2 relaxation of a slab in our DFT code (115 atoms): 109 s on 16 vCPUs (Intel Xeon).", "rev-vdW-DF2 single point on a slab in our DFT code, with a search for lower electronic states, 3 runs (115 to 119 atoms): 61 to 696 s each on 16 vCPUs (Intel Xeon).", "r²SCAN+rVV10 single point on a slab in our DFT code, with a search for lower electronic states, 2 runs (115 to 119 atoms): 171 to 205 s each on 16 vCPUs (AMD EPYC).", "optB88-vdW single point on a slab in our DFT code, with a search for lower electronic states, 2 runs (115 to 119 atoms): 81 to 266 s each on 16 vCPUs (AMD EPYC, Intel Xeon).", "RPBE single point on a slab in our DFT code, with a search for lower electronic states, 2 runs (115 to 119 atoms): 43 to 72 s each on 16 vCPUs (AMD EPYC, Intel Xeon).", "searches for saddles and their ends with a learned potential, and not DFT (119 atoms): 25 s on one shared H100.", "rev-vdW-DF2 force constants of an adsorbate by finite differences in our DFT code (119 atoms): 620 s on 16 vCPUs (AMD EPYC)."]}